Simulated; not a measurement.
{"step": "HCOOH* → HCOO* + H*", "covered_by": "O*, 7 in the cell, or 6.2 a nm²", "face": "Mo(110)", "about": "Part of a network of reactions for the thermal atomic layer deposition of Mo on itself. The slab was cut from the crystal at rev-vdW-DF2's lattice (a = 3.149 Å), and is 6.7 Å thick, with its lowest 50% of atoms held. In rev-vdW-DF2's tests of this slab with Cl, CO and an adatom, a finer k-mesh than the energies' moved an energy of adsorption by up to 0.03 eV (1.5%), a wider cell (where the site was the same) by 0.02 eV (0.8%), and more held layers by 0.02 eV (0.9%), where the percentages are of those energies' mean size. ", "method": "Plane-wave PAW DFT in our DFT code. rev-vdW-DF2 made the structures and vibrations, from starts that learned potentials proposed, and r²SCAN+rVV10, optB88-vdW and RPBE are single points on those structures. optB88-vdW is close kin to rev-vdW-DF2, so their agreement shows little. RPBE has no dispersion, so it binds large fragments too weakly, to the slab and to each other. A star marks what is adsorbed. Energies are electronic, with no zero-point energy unless they say so. PET-MAD ran with D3 dispersion. The slab is Mo64, with its lowest 32 atoms held, in a cell of 1.12 nm² by 25 Å, with a dipole correction. Its k-mesh is 2×2 shifted for structures and 3×3 for energies, which are extrapolated from a Gaussian smearing of 0.2 eV. Each energy had a search for lower electronic states. rev-vdW-DF2's also tested for a magnet, and the other methods have spin only where it found one. In a bond or a structure the slab's atoms are marked (s) and the layer's (l), and z is from the slab's highest atom under the layer alone. Atoms count as bonded within 1.22 times the sum of their covalent radii plus 0.1 Å, and hollows of different stacking aren't told apart. Wavenumbers are with the slab held still, so by the reduced mass the stretch of a bond to one of its atoms is too low, by up to about half where that atom is much the lighter. The layer is held still too, so the stretch of a heavy atom's bond to one of its light atoms can be several times too low. The layer's copies are spectators, and whatever the equation names is added to them. Every structure has that same count, which stay whole on the slab but are arranged anew, and its energy is taken against the layer alone, as its own search arranged it, which needn't be the lowest way. What is added can squeeze the spectators into the rest of a small cell, which can cost more than on a wide face at this coverage. Only a metal atom that is added, bare or in a complex, may bond to spectators, and not if one of its ligands is their like. Any other bond to one counts as another species, and so as another step. Whether such a layer would form, or last at a process's temperature, isn't tested here. Each reactant and product is at its lowest found, in a cell of its own with the whole layer.", "the_layer_alone_in_rev-vdW-DF2": {"copies_by_their_bonds": {"O to 3 Mo": 7}}, "search": "The learned potential PET-MAD began 18 scans and 40 guesses with the bonds half made, tried tops in 64 further arrangements of the spectators, and refined the lowest. DFT tried 2 of its lowest paths, and a lower one may exist. Moves between sites, of the spectators too, are taken to be faster than the step.", "known_errors": ["Against 15 barriers of small molecules on Ru, Rh, Ir and NiAl, derived from measurements (three are those of functionals that match molecular beams, one of them RPBE), the mean absolute error was 0.41 eV (46% of the mean size) in rev-vdW-DF2, 0.50 (55%) in r²SCAN+rVV10, 0.35 (39%) in optB88-vdW and 0.16 (18%) in RPBE. On average rev-vdW-DF2 put the 7 from the gas 0.56 eV (77%) too low, the 5 splittings on the surface 0.29 eV (31%) too low and the 3 recombinations 0.28 eV (22%) too high. In rev-vdW-DF2, 29 differences between them of over 0.2 eV (0.87 on average) were 58% off, and 86% had the right sign. So rev-vdW-DF2 missed our pass mark (0.2 eV and 25%, with differences under 50% off and 85% right in sign). RPBE met it. Trends between faces are barely tested. No measured case had a halogen, a precursor or a large ligand, or was on Mo or a silicide.", "That check is of clean faces. Among spectators only two values were checked, water's binding among O on Ru and CO's barrier to burning among O on Rh (with 0.44 of a layer, against the measured 0.5), and the mean absolute error was 0.18 eV (20% of the mean size) in rev-vdW-DF2, 0.33 (37%) in r²SCAN+rVV10, 0.18 (21%) in optB88-vdW and 0.27 (30%) in RPBE. These are too few for a pass.", "A lower arrangement may exist. A fragment that is no step's reactant has seldom had such a start.", "Of 161 random states and tops on covered faces, a search twice as long from another seed found one lower by over 0.1 eV for 29 (18%), by 1.12 eV at most, and only a higher one for 25. It found one for 1 of the 2 that had none.", "In 14 random cases with no spin in the narrower cells, VASP's r²SCAN+rVV10 gave the saddles' heights over their two ends within 0.008 eV of this program's on average (1.0% of their mean size), and 0.04 eV at worst."], "outcome": "The top is a saddle that was converged on DFT's forces, with a negative curvature along its mode. DFT relaxations from its two sides gave the structures before and after it. Those could stop at 0.05 eV/Å, so either may be a shelf and no true minimum.", "top_above_the_reactants_eV": {"covered": {"rev-vdW-DF2": 0.63, "r²SCAN+rVV10": 0.69, "optB88-vdW": 0.58, "RPBE": 0.3, "range": "0.39 eV, 71% of their mean size (0.11 eV without RPBE)"}, "clean": {"rev-vdW-DF2": 0.6, "r²SCAN+rVV10": 0.62, "optB88-vdW": 0.68, "RPBE": 0.6}}, "top_above_the_free_molecule_eV": {"covered": {"rev-vdW-DF2": -0.67, "r²SCAN+rVV10": -0.84, "optB88-vdW": -0.69, "RPBE": 0.12, "range": "0.96 eV, 166% of their mean size (0.17 eV without RPBE)", "signs": "differ, but only by RPBE's"}, "clean": {"rev-vdW-DF2": -1.09, "r²SCAN+rVV10": -1.32, "optB88-vdW": -1.04, "RPBE": -0.07}}, "top_above_the_products_eV": {"covered": {"rev-vdW-DF2": 1.62, "r²SCAN+rVV10": 1.79, "optB88-vdW": 1.64, "RPBE": 1.36, "range": "0.43 eV, 27% of their mean size (0.17 eV without RPBE)"}, "clean": {"rev-vdW-DF2": 1.74, "r²SCAN+rVV10": 1.86, "optB88-vdW": 1.79, "RPBE": 1.66}}, "reaction_energy_eV": {"covered": {"rev-vdW-DF2": -0.99, "r²SCAN+rVV10": -1.09, "optB88-vdW": -1.07, "RPBE": -1.06, "range": "0.10 eV, 10% of their mean size (0.10 eV without RPBE)", "signs": "agree"}, "clean": {"rev-vdW-DF2": -1.14, "r²SCAN+rVV10": -1.24, "optB88-vdW": -1.11, "RPBE": -1.06}}, "rise_of_the_top_from_the_clean_face_eV": {"rev-vdW-DF2": 0.42, "r²SCAN+rVV10": 0.48, "optB88-vdW": 0.35, "RPBE": 0.19, "range": "0.29 eV, 81% of their mean size (0.13 eV without RPBE)", "signs": "agree"}, "rates": {"about": "By transition-state theory, at kT/h over the highest in free energy of the top and the two sides, with no tunnelling, diffusion or count of equivalent paths. Where two fragments meet, a constant is per site, and is to be multiplied by both coverages. The adsorbate's atoms vibrate harmonically on a rigid slab, with imaginary modes and those under 50 cm⁻¹ raised to that, which understates the entropy of what is loosely bound. They leave out the layer's own vibrations and the entropy of its arrangements.", "°C": [200, 300, 400], "forward": {"rev-vdW-DF2_zero_point_change_to_the_top_eV": -0.17, "rev-vdW-DF2_prefactor_over_the_top_at_300_°C_per_s": "1.3e+14", "log10_rate_constant_per_s": {"rev-vdW-DF2": [9.2, 10.1, 10.8], "r²SCAN+rVV10": [8.5, 9.5, 10.3], "optB88-vdW": [9.7, 10.6, 11.2], "RPBE": [12.7, 13.0, 13.1], "range": [4.2, 3.5, 2.8], "range_without_RPBE": [1.2, 1.1, 0.9]}}, "backward": {"rev-vdW-DF2_zero_point_change_to_the_top_eV": -0.07, "rev-vdW-DF2_prefactor_over_the_top_at_300_°C_per_s": "5.2e+13", "log10_rate_constant_per_s": {"rev-vdW-DF2": [-2.9, 0.1, 2.2], "r²SCAN+rVV10": [-4.7, -1.4, 0.9], "optB88-vdW": [-3.1, -0.1, 2.0], "RPBE": [-0.2, 2.3, 4.0], "range": [4.5, 3.7, 3.1], "range_without_RPBE": [1.8, 1.5, 1.3]}}, "from_the_gas": {"about": "Of an ideal gas that is trapped at every collision, and then either leaves or takes this step, on 15 sites a nm². It assumes a free way to where the path begins, which may be a ready hole in the layer, so the real chance may be orders of magnitude lower.", "collisions_per_site_and_s_at_10_Pa": [12000.0, 11000.0, 10000.0], "log10_chance_per_collision_if_the_way_in_is_free": {"rev-vdW-DF2": [0.0, 0.0, 0.0], "r²SCAN+rVV10": [0.0, 0.0, 0.0], "optB88-vdW": [0.0, 0.0, 0.0], "RPBE": [-3.8, -3.7, -3.7], "range": [3.8, 3.7, 3.7], "range_without_RPBE": [0.0, 0.0, 0.0]}}}, "in_rev-vdW-DF2": {"apart": {"HCOOH*": "O to 2 Mo; C to 3 Mo; O to 1 Mo", "H*": "H to 3 Mo", "HCOO*": "O to 1 Mo; O to 2 Mo"}, "along_the_path": {"before": {"eV_against_the_top_on_the_structures_mesh": -0.14, "parting_O4–H5_Å": 1.03, "bonded": "O to 1 Mo"}, "top": {"eV_against_the_top_on_the_structures_mesh": 0.0, "parting_O4–H5_Å": 1.26, "bonded": "O to 2 Mo"}, "after": {"eV_against_the_top_on_the_structures_mesh": -0.91, "parting_O4–H5_Å": 2.85, "bonded": "O to 3 Mo; H to 3 Mo"}}, "at_the_top": {"bonds_to_the_slab_Å": {"O1–Mo(s)": [2.21, 2.47]}, "own_bonds_Å": {"O1–C2": 1.28, "C2–H3": 1.1, "C2–O4": 1.26}, "bader_charge_e": -0.39, "bader_charges_e": {"O1": -1.18, "C2": 1.56, "H3": 0.11, "O4": -1.06, "H5": 0.17}, "work_function_eV": {"the_layer_alone": 5.21, "with_it": 4.79}, "wavenumbers_cm-1": "1104i 55 90 106 239 284 306 652 722 970 1126 1285 1312 1547 3001", "to_the_nearest_spectators_Å": ["O1–O(l) 2.85", "H5–O(l) 3.12", "O1–O(l) 3.26"], "structure_Å": "O1 0.00 0.00 1.90; C2 -0.75 -0.25 2.91; H3 -0.27 -0.65 3.81; O4 -2.01 -0.10 2.91; H5 -2.33 0.16 1.72; Mo(s) 0.10 -1.50 -0.06; Mo(s) -0.81 0.98 0.09; O(l) -0.38 2.72 1.14; O(l) -4.82 1.95 1.11; O(l) -0.16 -3.16 1.14"}}, "doubts": ["The barrier to getting through the layer from the gas has no estimate here, and may be what limits this step."], "run_times": ["a search for a fragment's layers with the learned potential PET-MAD (89 atoms): 1,288 s on 16 vCPUs (AMD EPYC).", "anneals by molecular dynamics, and relaxations with a learned potential, and not DFT (71 atoms): 128 s on one shared H100.", "relaxations with a learned potential, and not DFT (71 atoms): 1 s on one shared H100.", "rev-vdW-DF2 relaxation of a slab in our DFT code, 5 runs (71 atoms): 40 to 71 s each on 16 vCPUs (AMD EPYC).", "rev-vdW-DF2 single point on a slab in our DFT code, with a search for lower electronic states, 4 runs (71 to 76 atoms): 19 to 360 s each on 16 vCPUs (AMD EPYC).", "a search for a fragment's poses with the learned potential PET-MAD (69 atoms): 295 s on 16 vCPUs (AMD EPYC).", "a search for a step's saddles with the learned potential PET-MAD, 2 runs (69 to 76 atoms): 692 to 2,207 s each on 16 vCPUs (AMD EPYC, Intel Xeon).", "a search for a fragment's poses among spectators with the learned potential PET-MAD (76 atoms): 359 s on 16 vCPUs (Intel Xeon).", "rev-vdW-DF2 search for a saddle and its ends in our DFT code, with the learned potential PET-MAD choosing the steps (76 atoms): 630 s on 16 vCPUs (AMD EPYC).", "r²SCAN+rVV10 single point on a slab in our DFT code, with a search for lower electronic states, 2 runs (71 to 76 atoms): 205 to 274 s each on 16 vCPUs (AMD EPYC).", "optB88-vdW single point on a slab in our DFT code, with a search for lower electronic states, 2 runs (71 to 76 atoms): 46 to 254 s each on 16 vCPUs (AMD EPYC, Intel Xeon).", "RPBE single point on a slab in our DFT code, with a search for lower electronic states, 2 runs (71 to 76 atoms): 42 to 225 s each on 16 vCPUs (AMD EPYC, Intel Xeon).", "rev-vdW-DF2 force constants of an adsorbate by finite differences in our DFT code (76 atoms): 823 s on 16 vCPUs (Intel Xeon)."]}